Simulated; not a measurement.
{"material": "amorphous SiO₂/largely crystalline HfO₂ with an oxide layer of 50% Bi and 50% La", "family": "dipole layers between amorphous silica and largely crystalline hafnia", "design": {"dopant": "La", "codopant": "Bi", "share": 50}, "added_cations_1e14_per_cm2": {"Bi": 3.63, "La": 3.63}, "method": "Learned potentials made this structure. NEP89 quenched the two films, and PET-MAD relaxed them, and then, with every mass set to 25 u, melted the middle of the stack at 5000 K, held it at 3200 K for 4.5 ps, cooled it to 1400 K in 9 ps and then to 100 K, and relaxed it. r²SCAN at 500 eV (PAW, Γ point, dipole correction) then relaxed it for up to 12 steps, towards 0.12 eV/Å. Atoms tagged 0 stayed where the potentials put them, and those tagged 2 moved as one body. The undoped stacks' and crystalline oxides' values were calculated beforehand in the DFT code, with the same PAW files. A threshold shift is the vacuum step of a blank, which is the same stack with a layer of HfO₂, less this stack's.", "check_against_measurements": "This method missed its check: for six elements, differences between mean shifts were 0.32 V off, where 0.25 was allowed and predicting no change gives 0.44. That supports a large change's direction, and not its size. The other quantities are unchecked. No measured shift was compared for Bi.", "limits": "There is no silicon channel, gate metal or fixed charge, and the layer was put at the interface by hand. The potentials have no explicit long-range electrostatics. PET-MAD's energies favour large dipoles more than r²SCAN's do, so it probably exaggerates differences between layers. The slab's free faces can set its gap. The melt's height is fixed by an assumed volume for each oxide, which the added thickness mostly repeats.", "note": "This is one small glass. Its step scatters from glass to glass by 0.6 to 1.2 V, depending on the layer, so only the mean of many is a prediction. A state's shares are as the DFT code divides it among the atoms, and another division would give other shares.", "zero_of_the_shifts": "The blank only adds HfO₂ to HfO₂, which should shift nothing, yet its vacuum step lies 0.26 ± 0.05 V from that of the stack with no layer, for an unknown cause. So the zero of these shifts is unsure by about that much, and those from the blank were mostly more negative than the measured ones.", "threshold_shift_of_all_cells_V": {"mean": -0.727, "standard_error": 0.077, "cells": 128, "mean_from_the_stack_with_no_layer": -0.463}, "r2SCAN": {"vacuum_step_hafnia_less_silica_eV": 0.43, "slab_gap_eV": 3.154, "highest_filled_state_shares": {"O": 0.95, "Si": 0.0, "Hf": 0.04, "Bi": 0.0, "La": 0.0}, "lowest_empty_state_shares": {"O": 0.43, "Si": 0.04, "Hf": 0.0, "Bi": 0.34, "La": 0.19}, "threshold_shift_V": -2.255, "largest_force_left_eV_per_angstrom": 0.117, "dopants": {"Bi": {"effective_coordination_number": 3.33, "oxygen_bond_angstrom": 2.156, "share_of_its_oxygens_on_Si": 0.46, "share_of_its_oxygens_on_Hf": 0.46}, "La": {"effective_coordination_number": 4.7, "oxygen_bond_angstrom": 2.358, "share_of_its_oxygens_on_Si": 0.33, "share_of_its_oxygens_on_Hf": 0.6}}, "Si_O_Si_bridges": 43, "oxygens_on_one_Si": 10, "O_O_bonds": 0}, "structure_from_the_learned_potentials": {"cell_angstrom": [10.5, 10.5, 30.0], "elements": "O Si O O O O O O Si Si O O O Si O O O Si O O Si O O O Si Si O Si Si Si Si O O O O O O Si Si O Si O Si O O O O O Si Si O O O Si O O O Si O O Si O Si O O Si Si O O O O O Hf O O O Hf O O O O O O O O O Hf O Hf O O O O O O O Hf O O O O O Hf O Hf O O O Hf O Hf Hf Hf O O O Hf O Hf Hf O O O Hf Hf O Hf O Hf O O Hf O O O Hf O Hf Hf Hf O Hf O O Bi O La O O O O O La La O O O La Bi Bi O O O Bi", "tags": "11000011000111110101000110110001100010001001010111000100100101010110100021211122221122221212212211122111121222221212111121122122212211111212211111111111111111111111", "positions_angstrom": [[9.713, 4.225, 12.371], [0.755, 1.23, 9.599], [7.84, 9.416, 5.937], [8.157, 5.403, 7.726], [1.144, 0.239, 6.184], [3.814, 4.537, 5.924], [7.966, 0.288, 14.727], [6.942, 0.794, 9.901], [5.002, 1.686, 6.46], [2.759, 5.348, 6.887], [5.724, 2.92, 5.714], [3.506, 2.01, 12.181], [4.366, 0.462, 9.986], [3.332, 0.653, 11.266], [7.192, 5.128, 11.9], [6.088, 8.957, 14.318], [7.448, 3.324, 9.235], [8.818, 5.327, 11.616], [1.737, 1.59, 8.306], [3.449, 9.834, 12.213], [8.158, 5.497, 6.099], [0.932, 2.723, 5.986], [3.029, 6.828, 6.306], [9.159, 5.15, 10.048], [9.476, 8.378, 12.052], [9.995, 9.21, 8.99], [9.804, 8.626, 10.47], [9.826, 2.609, 12.055], [6.322, 9.556, 6.503], [4.019, 7.942, 6.921], [8.679, 4.283, 8.777], [5.202, 5.545, 10.32], [9.185, 6.78, 12.156], [1.177, 5.092, 6.786], [6.14, 9.698, 8.121], [0.122, 8.522, 5.941], [10.066, 1.918, 13.472], [4.744, 5.787, 8.783], [5.435, 4.437, 6.168], [9.903, 0.354, 9.039], [5.768, 4.461, 11.426], [5.652, 0.36, 5.843], [0.051, 3.935, 6.564], [4.776, 4.434, 12.694], [9.838, 3.474, 7.958], [5.847, 2.915, 11.022], [8.956, 8.503, 7.977], [1.825, 0.464, 10.594], [8.874, 8.017, 16.471], [7.215, 2.268, 10.437], [4.578, 7.365, 8.358], [5.369, 8.294, 6.089], [9.338, 4.465, 5.61], [7.661, 9.326, 14.144], [8.583, 6.984, 5.699], [2.973, 9.179, 6.831], [0.188, 2.362, 10.659], [1.333, 9.26, 6.788], [5.412, 1.902, 8.005], [3.019, 3.804, 14.39], [9.041, 8.372, 6.355], [9.412, 2.341, 20.802], [1.845, 1.586, 6.686], [10.407, 8.621, 16.511], [5.596, 4.886, 7.73], [4.011, 3.021, 13.438], [5.64, 0.548, 8.976], [3.397, 1.702, 6.277], [8.16, 9.174, 12.562], [3.217, 5.222, 8.47], [0.969, 8.95, 8.344], [6.674, 5.241, 5.469], [6.489, 7.673, 24.104], [2.902, 7.479, 13.629], [10.445, 5.934, 24.478], [1.639, 4.084, 18.863], [2.942, 9.389, 19.092], [1.436, 2.353, 20.612], [2.387, 9.431, 24.525], [5.192, 9.422, 24.474], [2.706, 4.175, 22.701], [10.486, 4.186, 22.514], [4.367, 0.557, 18.817], [1.708, 7.693, 18.76], [2.388, 5.925, 24.519], [7.961, 0.676, 22.713], [6.487, 0.674, 24.101], [7.633, 9.427, 24.531], [0.148, 4.073, 20.355], [10.492, 0.678, 22.517], [4.265, 7.647, 18.869], [10.437, 2.438, 24.468], [2.711, 0.676, 22.71], [4.08, 5.941, 20.831], [5.242, 7.668, 22.516], [7.964, 7.68, 22.72], [5.634, 0.743, 20.383], [6.626, 9.445, 20.678], [3.326, 9.166, 16.922], [5.235, 4.172, 22.508], [2.381, 2.43, 24.52], [5.11, 2.293, 14.407], [5.514, 7.671, 20.467], [9.404, 7.739, 19.049], [8.113, 9.414, 19.242], [10.494, 7.692, 22.525], [3.444, 2.303, 17.035], [7.958, 4.182, 22.708], [3.826, 5.925, 22.991], [7.628, 2.427, 24.519], [9.076, 5.93, 23.004], [1.238, 4.179, 24.098], [5.527, 4.294, 20.348], [5.241, 0.669, 22.513], [4.091, 9.397, 20.826], [5.19, 5.918, 24.47], [2.767, 5.874, 19.134], [6.844, 7.696, 18.878], [8.178, 5.978, 19.075], [0.32, 7.693, 20.419], [5.186, 2.426, 24.467], [9.361, 9.504, 20.92], [7.112, 0.684, 18.872], [1.244, 7.68, 24.108], [1.238, 0.679, 24.102], [6.758, 4.498, 18.558], [3.827, 9.426, 22.996], [7.633, 5.923, 24.529], [9.071, 2.431, 22.994], [9.179, 2.039, 16.754], [10.443, 9.438, 24.488], [3.822, 2.426, 22.99], [6.641, 2.595, 20.302], [9.344, 5.875, 20.83], [6.458, 2.523, 16.857], [2.894, 2.457, 19.128], [4.153, 4.217, 18.851], [6.484, 4.175, 24.096], [0.27, 0.692, 20.443], [9.08, 9.431, 23.008], [2.712, 7.678, 22.713], [7.755, 2.68, 18.51], [1.729, 0.693, 18.645], [9.706, 0.248, 18.719], [2.111, 8.245, 11.875], [4.137, 2.397, 20.791], [1.974, 7.597, 16.023], [1.322, 5.903, 20.57], [5.198, 6.456, 15.412], [6.674, 5.946, 20.637], [7.897, 9.167, 17.12], [2.865, 5.878, 17.056], [5.127, 7.097, 13.395], [5.63, 8.141, 16.907], [1.425, 9.457, 20.547], [8.489, 6.534, 16.981], [9.251, 4.15, 18.845], [4.413, 4.329, 16.312], [8.294, 2.309, 14.87], [0.222, 0.458, 16.944], [8.3, 2.208, 11.597], [8.475, 8.105, 14.859], [0.333, 8.751, 12.862], [4.971, 1.05, 16.425]]}, "structure_after_r2SCAN": {"cell_angstrom": [10.5, 10.5, 30.0], "elements": "O Si O O O O O O Si Si O O O Si O O O Si O O Si O O O Si Si O Si Si Si Si O O O O O O Si Si O Si O Si O O O O O Si Si O O O Si O O O Si O O Si O Si O O Si Si O O O O O Hf O O O Hf O O O O O O O O O Hf O Hf O O O O O O O Hf O O O O O Hf O Hf O O O Hf O Hf Hf Hf O O O Hf O Hf Hf O O O Hf Hf O Hf O Hf O O Hf O O O Hf O Hf Hf Hf O Hf O O Bi O La O O O O O La La O O O La Bi Bi O O O Bi", "tags": "11000011000111110101000110110001100010001001010111000100100101010110100021211122221122221212212211122111121222221212111121122122212211111212211111111111111111111111", "positions_angstrom": [[9.734, 4.193, 12.354], [0.758, 1.213, 9.589], [7.84, 9.416, 5.937], [8.157, 5.403, 7.726], [1.144, 0.239, 6.184], [3.814, 4.537, 5.924], [7.949, 0.269, 14.553], [6.957, 0.766, 9.867], [5.002, 1.686, 6.46], [2.759, 5.348, 6.887], [5.724, 2.92, 5.714], [3.473, 1.887, 12.033], [4.342, 0.363, 9.902], [3.301, 0.519, 11.18], [7.176, 5.012, 11.852], [6.144, 8.894, 14.108], [7.448, 3.324, 9.235], [8.803, 5.269, 11.61], [1.737, 1.59, 8.306], [3.44, 9.675, 12.077], [8.158, 5.497, 6.099], [0.932, 2.723, 5.986], [3.029, 6.828, 6.306], [9.176, 5.131, 10.04], [9.497, 8.321, 12.01], [9.995, 9.21, 8.99], [9.873, 8.55, 10.429], [9.894, 2.577, 12.015], [6.322, 9.556, 6.503], [4.019, 7.942, 6.921], [8.679, 4.283, 8.777], [5.221, 5.522, 10.297], [9.075, 6.752, 12.099], [1.177, 5.092, 6.786], [6.14, 9.698, 8.121], [0.122, 8.522, 5.941], [10.18, 1.814, 13.36], [4.744, 5.787, 8.783], [5.435, 4.437, 6.168], [9.903, 0.354, 9.039], [5.748, 4.362, 11.37], [5.652, 0.36, 5.843], [0.051, 3.935, 6.564], [4.685, 4.336, 12.557], [9.838, 3.474, 7.958], [5.843, 2.823, 10.959], [8.956, 8.503, 7.977], [1.788, 0.358, 10.528], [9.017, 7.9, 16.11], [7.248, 2.229, 10.416], [4.578, 7.365, 8.358], [5.369, 8.294, 6.089], [9.338, 4.465, 5.61], [7.701, 9.323, 13.938], [8.583, 6.984, 5.699], [2.973, 9.179, 6.831], [0.243, 2.388, 10.597], [1.333, 9.26, 6.788], [5.412, 1.902, 8.005], [2.99, 3.569, 14.268], [9.041, 8.372, 6.355], [9.594, 2.144, 20.328], [1.845, 1.586, 6.686], [10.534, 8.536, 16.148], [5.596, 4.886, 7.73], [3.998, 2.875, 13.28], [5.64, 0.538, 8.967], [3.397, 1.702, 6.277], [8.21, 9.241, 12.355], [3.217, 5.222, 8.47], [0.969, 8.95, 8.344], [6.674, 5.241, 5.469], [6.722, 7.48, 23.716], [3.016, 7.25, 13.384], [10.678, 5.742, 24.089], [1.877, 3.934, 18.467], [3.151, 9.206, 18.722], [1.636, 2.181, 20.219], [2.62, 9.238, 24.136], [5.425, 9.229, 24.086], [2.939, 3.982, 22.312], [10.72, 3.993, 22.126], [4.606, 0.334, 18.416], [1.9, 7.498, 18.364], [2.621, 5.732, 24.13], [8.195, 0.483, 22.325], [6.721, 0.481, 23.712], [7.867, 9.234, 24.142], [0.403, 3.917, 19.97], [10.726, 0.485, 22.129], [4.454, 7.481, 18.55], [10.671, 2.245, 24.08], [2.945, 0.483, 22.321], [4.322, 5.745, 20.451], [5.476, 7.475, 22.127], [8.198, 7.488, 22.331], [5.848, 0.542, 20.024], [6.853, 9.246, 20.317], [3.511, 8.976, 16.562], [5.468, 3.979, 22.12], [2.615, 2.237, 24.131], [5.202, 2.194, 14.141], [5.747, 7.483, 20.108], [9.609, 7.558, 18.655], [8.314, 9.23, 18.875], [10.728, 7.499, 22.136], [3.653, 2.091, 16.709], [8.192, 3.989, 22.319], [4.059, 5.732, 22.603], [7.862, 2.234, 24.131], [9.31, 5.738, 22.615], [1.471, 3.986, 23.709], [5.766, 4.107, 19.986], [5.474, 0.476, 22.124], [4.32, 9.239, 20.445], [5.424, 5.725, 24.081], [3.02, 5.707, 18.783], [7.048, 7.486, 18.516], [8.402, 5.801, 18.706], [0.525, 7.51, 20.03], [5.42, 2.233, 24.078], [9.593, 9.314, 20.526], [7.337, 0.513, 18.55], [1.477, 7.488, 23.719], [1.472, 0.486, 23.714], [7.013, 4.277, 18.218], [4.061, 9.233, 22.608], [7.867, 5.73, 24.14], [9.305, 2.238, 22.606], [9.38, 1.935, 16.533], [10.677, 9.246, 24.1], [4.055, 2.233, 22.601], [6.855, 2.404, 20.007], [9.583, 5.716, 20.441], [6.706, 2.306, 16.531], [3.102, 2.294, 18.758], [4.385, 4.029, 18.48], [6.717, 3.982, 23.708], [0.479, 0.501, 20.043], [9.314, 9.238, 22.62], [2.946, 7.485, 22.324], [8.051, 2.493, 18.291], [1.927, 0.525, 18.261], [9.92, 0.035, 18.317], [2.123, 8.068, 11.736], [4.347, 2.184, 20.397], [2.069, 7.409, 15.748], [1.562, 5.731, 20.203], [5.542, 6.199, 14.979], [6.915, 5.755, 20.275], [7.999, 8.998, 16.773], [3.259, 5.807, 16.716], [5.307, 7.038, 13.076], [5.77, 7.84, 16.574], [1.648, 9.273, 20.152], [8.676, 6.394, 16.574], [9.517, 4.015, 18.477], [4.646, 4.116, 15.986], [8.31, 2.284, 14.771], [0.429, 0.359, 16.549], [8.358, 2.197, 11.536], [8.581, 8.07, 14.513], [0.393, 8.578, 12.8], [5.177, 0.808, 16.17]]}, "run_times": ["melt and quench of 2 cells with the learned potential PET-MAD, 64 runs (164 atoms): 2,328 to 7,603 s each on 4 vCPUs (AMD EPYC, Intel Xeon).", "r²SCAN relaxation, 128 runs (164 atoms): 131 to 1,027 s each on 16 vCPUs (AMD EPYC, Intel Xeon).", "HSE06 single point, 4 runs (164 atoms): 417 to 1,067 s each on 16 vCPUs (AMD EPYC, Intel Xeon)."]}